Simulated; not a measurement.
{"material": "P6₃/mcm Sc₅Si₃(0001) on P4₁2₁2 Ti₅Si₄(100)", "family": "joints between two conductors", "design": {"substrate": "Ti5Si4", "film": "Sc5Si3", "fit": 1}, "method": "One abrupt interface between two stoichiometric slabs in vacuum, at 0 K, with the film strained to the substrate. Indices are on the axes of each space group's standard setting. Each crystal was relaxed beforehand in r²SCAN+rVV10 in VASP. The learned potential PET-MAD ranked its faces and endings, and with D3 chose the arrangement, and but for magnetic metals and some other magnets set the film's thinning and inner displacements and each slab's far face, which DFT holds as they are. r²SCAN+rVV10 in our DFT code (PAW, 480 eV, dipole correction) relaxed up to 6 Å on each side of the interface, and the same atoms of each slab alone, for up to three pairs of endings. The values are those of the pair with the highest work of separation less the cost of its two cuts, which is the potential's less what the bare slabs gain in DFT.", "check_against_measurements": {"summary": "The works were compared with published values for 30 pairs. The 6 pairs of solid elements, whose values rest on estimated surface energies, were 0.27 J/m² off (root mean square), but the 24 of a metal on a carbide, nitride or boride, mostly measured as liquid drops and then raised by 28% (the median by which the solid metals' calculated surface energies exceed their liquids' measured surface tensions), were 1.3 J/m² too high on average, and their differences hardly beat predicting none (1.15 against 1.26 J/m²). The work functions of 41 faces, nearly all of elements, were 0.31 eV off, and 0.11 eV too low on average. Works between other compounds, and the distance, are unchecked. About a fifth of the library was added after this comparison: most of its magnets, ordered alloys and semimetals, every crystal of over 24 atoms, and those with Pr, Nd or a noble gas.", "properties": {"work of separation": {"bar": "missed, with an error in a change of 1.18 J/m², against a bar of 0.45 and 1.44 for predicting no change", "least_change_taken_as_resolved": "1.45 J/m²"}, "contact potential": {"bar": "missed, with an error in a change of 0.41 eV, against a bar of 0.30 and 0.82 for predicting no change", "least_change_taken_as_resolved": "0.45 eV"}}}, "warnings": ["Only those faces of Ti₅Si₄ that have small cells were tried, so it may have one of lower energy.", "Nothing tests how far the two crystals would react in time, or whether this interface could be grown. Other faces, endings or oxygen contents can give very different values."], "caution": "Some of these results are doubtful; see the notes after them.", "substrate": {"formula": "Ti5Si4", "space_group": "P4_12_12", "lattice_lengths_A": [6.679, 6.679, 12.144], "face": "(100)", "cells_in_the_ending": 1, "outer_planes_before_relaxing": "Ti₃Si, Si₂ at 0.4 Å, TiSi₂ at 1.1 Å, Ti₂Si at 1.4 Å", "on_the_relaxed_bare_face": "each element's outermost atom lies at a depth of 0.0 Å for Ti and 0.0 Å for Si", "bare_work_function_eV": 3.79}, "film": {"formula": "Sc5Si3", "space_group": "P6_3/mcm", "lattice_lengths_A": [7.882, 7.882, 5.826], "face": "(0001)", "cells_in_the_ending": 1, "outer_planes_before_relaxing": "Sc₂, Sc₃Si₃ at 1.5 Å, Sc₂ at 2.9 Å", "on_the_relaxed_bare_face": "each element's outermost atom lies at a depth of 0.0 Å for Sc and 1.3 Å for Si", "note": "The lattice lengths are the unstrained crystal's, and the bare levels the strained film's.", "bare_work_function_eV": 2.48}, "fit": "3 cells of Sc₅Si₃(0001) on 2 of Ti₅Si₄(100), with [01-10] along [010], in 162.2 Å² and 240 atoms; the film is strained by +2.7% and −2.2% in the plane and +0.0% along its normal", "values": {"work_of_separation_J_per_m2": 2.94, "shortest_distance_across_A": 2.45, "contact_potential_eV": -1.31}, "standard_errors": {}, "definitions": {"work_of_separation_J_per_m2": "The energy to part the interface into two relaxed slabs, with the film still strained.", "shortest_distance_across_A": "The shortest distance between an atom of the substrate and one of the film.", "contact_potential_eV": "The film's work function less the substrate's, on the bare faces that join."}, "search": ["the learned potential PET-MAD, with D3's dispersion, relaxed 120 placings of 9 pairs of endings, and has a work of separation of 3.15 J/m² for this one", "Ti₅Si₄ ends, before relaxing and in one cell of its face, in Ti₃Si, Si₂ at 0.4 Å, TiSi₂ at 1.1 Å, Ti₂Si at 1.4 Å", "Sc₅Si₃ ends, before relaxing and in one cell of its face, in Sc₂, Sc₃Si₃ at 1.5 Å, Sc₂ at 2.9 Å"], "other_endings": ["in the same DFT with Ti₅Si₄ ending in Ti₂Si, Ti₂Si at 0.4 Å, Ti₃Si at 1.3 Å, Si₂ at 1.7 Å and Sc₅Si₃ ending in Sc₃Si₃, Sc₂ at 1.5 Å, Sc₃Si₃ at 2.9 Å, which ranks 0.24 J/m² behind: contact potential +0.33 eV and work of separation 2.70 J/m², with a bare work function of 3.88 eV for Ti₅Si₄, a bare work function of 4.21 eV for Sc₅Si₃ and Si–Si nearest across (its joined cell's furthest atom, of Si, moved 0.88 Å)", "in the same DFT with Sc₅Si₃ ending in Sc, Sc₃Si₃ at 1.5 Å, Sc₂ at 2.9 Å (the cut goes through a plane of Sc₂, and leaves it partly filled, with Sc), which ranks 0.26 J/m² behind: contact potential −1.05 eV and work of separation 2.66 J/m², with a bare work function of 2.74 eV for Sc₅Si₃ and Si–Si nearest across (its joined cell's furthest atom, of Ti, moved 2.76 Å; less sure, for a rearranged joined cell and the start of a reaction or of mixing)"], "bonding": "shortest distance across 2.45 Å (Si–Si, the film's atom first); contacts within 1.17 times their covalent radii and 0.7 Å of both atoms' shortest: Si–Si 0.6 per nm² at 2.45 Å, Si–Ti 3.7 per nm² at 2.52–2.87 Å, Sc–Si 16.0 per nm² at 2.57–3.11 Å, Sc–Ti 15.4 per nm² at 2.67–3.61 Å", "structure": {"cell_A": [[-13.357, 0.0, 0.0], [-6.679, -12.144, 0.0], [0.0, 0.0, 38.4]], "symbols": "Si Ti Ti Ti Ti Si Si Ti Ti Ti Si Si Si Si Ti Ti Ti Si Si Ti Ti Ti Ti Si Si Ti Ti Ti Si Si Si Si Ti Ti Ti Si Si Ti Ti Ti Ti Si Si Ti Ti Ti Si Si Si Si Ti Ti Ti Si Si Ti Ti Ti Ti Si Si Ti Ti Ti Si Si Si Si Ti Ti Ti Si Si Ti Ti Ti Ti Si Si Ti Ti Ti Si Si Si Si Ti Ti Ti Si Si Ti Ti Ti Ti Si Si Ti Ti Ti Si Si Si Si Ti Ti Ti Si Si Ti Ti Ti Ti Si Si Ti Ti Ti Si Si Si Si Ti Ti Ti Si Si Ti Ti Ti Ti Si Si Ti Ti Ti Si Si Si Si Ti Ti Ti Si Sc Sc Sc Si Si Si Sc Sc Sc Sc Sc Si Si Si Sc Sc Sc Sc Sc Si Si Si Sc Sc Sc Sc Sc Si Si Si Sc Sc Sc Sc Sc Si Si Si Sc Sc Sc Sc Sc Si Si Si Sc Sc Sc Sc Sc Si Si Si Sc Sc Sc Sc Sc Si Si Si Sc Sc Sc Sc Sc Si Si Si Sc Sc Sc Sc Sc Si Si Si Sc Sc Sc Sc Sc Si Si Si Sc Sc Sc Sc Sc Si Si Si Sc Sc", "substrate_atoms": 144, "positions_from_the_learned_potential_A": [[-11.1, -3.9, 7.35], [-7.96, -7.19, 7.69], [-10.88, -8.62, 8.06], [-8.95, -2.67, 7.96], [-12.33, -1.69, 7.64], [-8.48, -9.66, 7.95], [-12.06, -11.24, 8.44], [-13.25, -4.57, 8.55], [-10.12, -5.74, 8.92], [-7.79, -12.12, 8.73], [-10.33, -0.72, 8.89], [-12.57, -7.04, 9.04], [-9.01, -8.13, 9.71], [-6.95, -2.24, 9.64], [-11.14, -3.03, 9.86], [-6.66, -9.51, 9.98], [-9.98, -10.54, 9.92], [-8.57, -4.02, 10.07], [-12.06, -5.29, 10.69], [-9.02, -1.55, 10.92], [-12.31, -0.38, 10.93], [-7.71, -6.45, 11.07], [-11.05, -7.62, 11.01], [-8.02, -11.37, 11.25], [-11.38, -10.05, 11.91], [-10.05, -4.52, 11.97], [-13.32, -3.41, 12.03], [-8.86, -9.11, 12.15], [-13.05, -8.35, 12.33], [-10.95, -2.08, 12.35], [-7.63, -0.94, 12.93], [-9.72, -6.84, 12.98], [-12.21, -6.07, 13.16], [-10.0, -11.75, 13.28], [-6.71, -10.66, 13.31], [-8.05, -5.13, 13.36], [-11.35, -3.8, 14.01], [-7.67, -7.55, 14.28], [-11.05, -8.72, 14.29], [-8.99, -2.65, 14.33], [-12.36, -1.48, 14.34], [-8.69, -9.88, 14.61], [-11.99, -11.19, 15.26], [-13.31, -4.63, 15.3], [-10.03, -5.71, 15.35], [-7.82, -12.13, 15.44], [-10.3, -0.77, 15.62], [-12.4, -7.05, 15.7], [-9.1, -8.2, 16.29], [-6.99, -2.27, 16.25], [-11.13, -3.06, 16.44], [-6.72, -9.49, 16.6], [-10.01, -10.6, 16.71], [-8.65, -4.01, 16.72], [-11.91, -5.36, 17.32], [-8.97, -1.57, 17.6], [-12.26, -0.42, 17.44], [-7.68, -6.52, 17.6], [-11.01, -7.7, 17.75], [-7.89, -11.42, 17.95], [-11.6, -10.15, 18.67], [-10.0, -4.56, 18.77], [-13.22, -3.5, 18.39], [-8.96, -9.28, 18.9], [-13.14, -8.31, 18.99], [-10.94, -2.19, 18.88], [-7.56, -0.88, 19.61], [-9.69, -6.99, 19.82], [-12.15, -6.04, 19.82], [-9.85, -11.8, 19.41], [-6.83, -10.85, 20.26], [-7.93, -5.4, 19.96], [-4.42, -3.9, 7.35], [-14.63, -7.19, 7.69], [-17.56, -8.62, 8.06], [-2.27, -2.67, 7.96], [-5.65, -1.69, 7.64], [-15.16, -9.66, 7.95], [-18.74, -11.24, 8.44], [-6.58, -4.57, 8.55], [-3.44, -5.74, 8.92], [-14.47, -12.12, 8.73], [-3.65, -0.72, 8.89], [-5.89, -7.04, 9.04], [-15.69, -8.13, 9.71], [-13.63, -2.24, 9.64], [-4.46, -3.03, 9.86], [-13.34, -9.51, 9.98], [-16.66, -10.54, 9.92], [-15.25, -4.02, 10.07], [-5.38, -5.29, 10.69], [-2.34, -1.55, 10.92], [-5.63, -0.38, 10.93], [-14.39, -6.45, 11.07], [-4.37, -7.62, 11.01], [-14.7, -11.37, 11.25], [-18.05, -10.05, 11.91], [-3.37, -4.52, 11.97], [-6.64, -3.41, 12.03], [-15.54, -9.11, 12.15], [-6.37, -8.35, 12.33], [-4.27, -2.08, 12.35], [-0.95, -0.94, 12.93], [-16.39, -6.84, 12.98], [-5.54, -6.07, 13.16], [-16.68, -11.75, 13.28], [-13.38, -10.66, 13.31], [-14.73, -5.13, 13.36], [-4.67, -3.8, 14.01], [-14.35, -7.55, 14.28], [-17.73, -8.72, 14.29], [-2.31, -2.65, 14.33], [-5.68, -1.48, 14.34], [-15.37, -9.88, 14.61], [-18.66, -11.2, 15.21], [-6.64, -4.61, 15.31], [-3.37, -5.68, 15.34], [-14.51, -12.13, 15.45], [-3.64, -0.76, 15.62], [-5.72, -7.02, 15.69], [-15.81, -8.14, 16.27], [-13.66, -2.27, 16.23], [-4.49, -3.02, 16.5], [-13.43, -9.49, 16.61], [-16.74, -10.56, 16.64], [-15.33, -3.98, 16.68], [-5.27, -5.32, 17.34], [-2.32, -1.54, 17.55], [-5.67, -0.39, 17.57], [-14.4, -6.43, 17.66], [-4.42, -7.66, 17.75], [-14.76, -11.35, 17.92], [-18.24, -10.09, 18.58], [-3.34, -4.37, 18.68], [-6.63, -3.5, 18.45], [-15.66, -9.06, 18.77], [-6.57, -8.35, 19.15], [-4.29, -2.05, 19.12], [-12.51, -1.03, 20.06], [-16.36, -6.64, 19.66], [-5.53, -5.98, 19.84], [-16.74, -11.85, 19.73], [-13.88, -10.51, 20.1], [-14.51, -4.95, 19.99], [-9.65, -1.67, 31.05], [-14.58, -10.61, 31.01], [-11.39, -6.56, 31.01], [-16.32, -8.62, 31.03], [-12.18, -1.03, 30.96], [-13.79, -5.08, 30.97], [-11.85, -3.55, 29.84], [-14.12, -7.6, 29.84], [-16.32, -9.63, 28.25], [-11.28, -8.58, 28.26], [-14.69, -4.53, 28.26], [-16.33, -6.71, 28.28], [-13.7, -1.97, 28.29], [-12.28, -6.01, 28.28], [-14.1, -7.6, 26.84], [-11.88, -3.55, 26.84], [-9.64, -1.48, 25.42], [-14.65, -10.67, 25.41], [-11.26, -6.63, 25.4], [-16.33, -8.45, 25.27], [-12.32, -1.1, 25.34], [-13.7, -5.18, 25.46], [-11.87, -3.66, 24.0], [-13.9, -7.66, 23.98], [-16.21, -9.82, 22.72], [-11.29, -8.75, 21.2], [-14.69, -4.61, 22.72], [-16.34, -6.91, 22.75], [-13.74, -2.08, 22.83], [-12.28, -6.08, 22.47], [-14.34, -7.61, 21.12], [-11.93, -3.46, 21.11], [-16.33, -5.72, 31.05], [-14.58, -2.52, 31.01], [-18.06, -10.61, 31.01], [-2.97, -0.53, 31.03], [-5.5, -5.07, 30.96], [-7.11, -9.12, 30.97], [-5.17, -7.6, 29.84], [-7.44, -11.64, 29.84], [-2.97, -1.53, 28.25], [-11.28, -0.48, 28.26], [-8.01, -8.58, 28.26], [-9.65, -10.75, 28.28], [-7.02, -6.01, 28.29], [-5.6, -10.06, 28.28], [-7.42, -11.65, 26.84], [-5.2, -7.6, 26.84], [-16.35, -5.58, 25.4], [-14.71, -2.61, 25.48], [-17.97, -10.68, 25.38], [-2.96, -0.35, 25.41], [-5.63, -5.17, 25.35], [-6.99, -9.2, 25.3], [-5.35, -7.54, 23.76], [-7.54, -11.58, 23.76], [-3.02, -1.51, 22.84], [-11.39, -0.49, 22.6], [-7.86, -8.36, 21.72], [-9.4, -10.86, 21.79], [-6.94, -5.72, 22.2], [-5.64, -10.08, 22.6], [-1.67, -2.08, 20.31], [-17.82, -8.55, 20.8], [-9.65, -9.76, 31.05], [-7.91, -6.56, 31.01], [-4.71, -2.52, 31.01], [-9.64, -4.58, 31.03], [-12.18, -9.12, 30.96], [-7.11, -1.03, 30.97], [-11.85, -11.65, 29.84], [-7.44, -3.55, 29.84], [-9.65, -5.58, 28.25], [-4.6, -4.53, 28.26], [-8.01, -0.48, 28.26], [-9.65, -2.66, 28.28], [-13.7, -10.06, 28.29], [-5.6, -1.96, 28.28], [-7.42, -3.55, 26.84], [-11.88, -11.64, 26.84], [-9.62, -9.57, 25.51], [-8.03, -6.63, 25.39], [-4.58, -2.61, 25.49], [-9.65, -4.44, 25.43], [-12.24, -9.21, 25.55], [-6.94, -1.1, 25.22], [-11.67, -11.41, 23.86], [-7.5, -3.65, 23.97], [-9.69, -5.54, 22.26], [-4.53, -4.43, 22.48], [-8.07, -0.42, 22.57], [-9.72, -2.65, 22.7], [-13.56, -10.03, 22.56], [-5.7, -1.9, 22.99], [-7.55, -3.1, 21.12], [-5.3, -0.27, 20.96]], "relaxed_positions_A": [[-11.1, -3.9, 7.35], [-7.96, -7.19, 7.69], [-10.88, -8.62, 8.06], [-8.95, -2.67, 7.96], [-12.33, -1.69, 7.64], [-8.48, -9.66, 7.95], [-12.06, -11.24, 8.44], [-13.25, -4.57, 8.55], [-10.12, -5.74, 8.92], [-7.79, -12.12, 8.73], [-10.33, -0.72, 8.89], [-12.57, -7.04, 9.04], [-9.01, -8.13, 9.71], [-6.95, -2.24, 9.64], [-11.14, -3.03, 9.86], [-6.66, -9.51, 9.98], [-9.98, -10.54, 9.92], [-8.57, -4.02, 10.07], [-12.06, -5.29, 10.69], [-9.02, -1.55, 10.92], [-12.31, -0.38, 10.93], [-7.71, -6.45, 11.07], [-11.05, -7.62, 11.01], [-8.02, -11.37, 11.25], [-11.38, -10.05, 11.91], [-10.05, -4.52, 11.97], [-13.32, -3.41, 12.03], [-8.86, -9.11, 12.15], [-13.05, -8.35, 12.33], [-10.95, -2.08, 12.35], [-7.63, -0.94, 12.93], [-9.72, -6.84, 12.98], [-12.21, -6.07, 13.16], [-10.0, -11.75, 13.28], [-6.71, -10.66, 13.31], [-8.05, -5.13, 13.36], [-11.35, -3.8, 14.01], [-7.67, -7.55, 14.28], [-11.05, -8.72, 14.29], [-8.99, -2.65, 14.33], [-12.36, -1.48, 14.34], [-8.69, -9.88, 14.61], [-11.98, -11.19, 15.27], [-13.31, -4.62, 15.33], [-10.02, -5.71, 15.35], [-7.81, -12.14, 15.43], [-10.3, -0.77, 15.63], [-12.4, -7.05, 15.71], [-9.1, -8.18, 16.3], [-6.99, -2.27, 16.26], [-11.14, -3.06, 16.45], [-6.71, -9.48, 16.59], [-10.0, -10.58, 16.73], [-8.65, -4.0, 16.75], [-11.9, -5.37, 17.33], [-8.97, -1.54, 17.61], [-12.26, -0.4, 17.49], [-7.66, -6.51, 17.62], [-11.02, -7.7, 17.78], [-7.88, -11.4, 17.95], [-11.62, -10.15, 18.7], [-10.01, -4.54, 18.81], [-13.21, -3.52, 18.4], [-8.96, -9.26, 18.92], [-13.16, -8.29, 19.01], [-10.94, -2.18, 18.89], [-7.55, -0.85, 19.64], [-9.71, -6.97, 19.85], [-12.18, -6.01, 19.86], [-9.87, -11.86, 19.35], [-6.83, -10.81, 20.25], [-7.93, -5.37, 19.95], [-4.42, -3.9, 7.35], [-14.63, -7.19, 7.69], [-17.56, -8.62, 8.06], [-2.27, -2.67, 7.96], [-5.65, -1.69, 7.64], [-15.16, -9.66, 7.95], [-18.74, -11.24, 8.44], [-6.58, -4.57, 8.55], [-3.44, -5.74, 8.92], [-14.47, -12.12, 8.73], [-3.65, -0.72, 8.89], [-5.89, -7.04, 9.04], [-15.69, -8.13, 9.71], [-13.63, -2.24, 9.64], [-4.46, -3.03, 9.86], [-13.34, -9.51, 9.98], [-16.66, -10.54, 9.92], [-15.25, -4.02, 10.07], [-5.38, -5.29, 10.69], [-2.34, -1.55, 10.92], [-5.63, -0.38, 10.93], [-14.39, -6.45, 11.07], [-4.37, -7.62, 11.01], [-14.7, -11.37, 11.25], [-18.05, -10.05, 11.91], [-3.37, -4.52, 11.97], [-6.64, -3.41, 12.03], [-15.54, -9.11, 12.15], [-6.37, -8.35, 12.33], [-4.27, -2.08, 12.35], [-0.95, -0.94, 12.93], [-16.39, -6.84, 12.98], [-5.54, -6.07, 13.16], [-16.68, -11.75, 13.28], [-13.38, -10.66, 13.31], [-14.73, -5.13, 13.36], [-4.67, -3.8, 14.01], [-14.35, -7.55, 14.28], [-17.73, -8.72, 14.29], [-2.31, -2.65, 14.33], [-5.68, -1.48, 14.34], [-15.37, -9.88, 14.61], [-18.65, -11.19, 15.22], [-6.64, -4.61, 15.32], [-3.36, -5.68, 15.33], [-14.5, -12.13, 15.46], [-3.64, -0.75, 15.63], [-5.72, -7.02, 15.68], [-15.79, -8.14, 16.29], [-13.66, -2.27, 16.25], [-4.49, -3.02, 16.51], [-13.42, -9.49, 16.63], [-16.72, -10.57, 16.66], [-15.33, -3.97, 16.68], [-5.26, -5.32, 17.32], [-2.32, -1.53, 17.56], [-5.66, -0.4, 17.62], [-14.39, -6.4, 17.68], [-4.42, -7.66, 17.74], [-14.75, -11.33, 17.95], [-18.22, -10.07, 18.61], [-3.35, -4.36, 18.7], [-6.6, -3.49, 18.45], [-15.67, -9.04, 18.81], [-6.56, -8.37, 19.13], [-4.28, -2.08, 19.23], [-12.43, -0.97, 20.15], [-16.37, -6.61, 19.66], [-5.56, -6.02, 19.77], [-16.71, -11.82, 19.75], [-13.97, -10.47, 20.18], [-14.56, -4.92, 20.04], [-9.58, -1.66, 31.13], [-14.51, -10.61, 31.09], [-11.31, -6.56, 31.08], [-16.25, -8.62, 31.11], [-12.11, -1.02, 31.04], [-13.72, -5.07, 31.05], [-11.78, -3.55, 29.92], [-14.05, -7.59, 29.92], [-16.25, -9.62, 28.33], [-11.21, -8.57, 28.33], [-14.61, -4.53, 28.33], [-16.25, -6.7, 28.36], [-13.62, -1.96, 28.36], [-12.2, -6.01, 28.36], [-14.02, -7.6, 26.92], [-11.81, -3.54, 26.92], [-9.57, -1.48, 25.46], [-14.59, -10.68, 25.46], [-11.21, -6.6, 25.49], [-16.27, -8.4, 25.25], [-12.26, -1.09, 25.39], [-13.63, -5.18, 25.54], [-11.8, -3.65, 24.05], [-13.8, -7.67, 24.05], [-16.15, -9.83, 22.71], [-11.32, -8.73, 21.24], [-14.56, -4.63, 22.79], [-16.26, -6.95, 22.92], [-13.67, -2.07, 22.85], [-12.17, -6.11, 22.51], [-14.34, -7.56, 21.17], [-11.83, -3.43, 21.13], [-16.25, -5.71, 31.13], [-14.51, -2.51, 31.09], [-17.99, -10.61, 31.08], [-2.89, -0.52, 31.11], [-5.43, -5.07, 31.04], [-7.04, -9.12, 31.05], [-5.1, -7.59, 29.92], [-7.37, -11.64, 29.92], [-2.89, -1.53, 28.33], [-11.21, -0.48, 28.33], [-7.94, -8.58, 28.33], [-9.58, -10.75, 28.36], [-6.94, -6.01, 28.36], [-5.53, -10.06, 28.36], [-7.35, -11.64, 26.92], [-5.13, -7.59, 26.92], [-16.28, -5.57, 25.48], [-14.62, -2.6, 25.53], [-17.9, -10.68, 25.42], [-2.89, -0.36, 25.43], [-5.57, -5.19, 25.52], [-6.93, -9.19, 25.41], [-5.35, -7.47, 23.83], [-7.5, -11.55, 23.79], [-2.97, -1.5, 22.78], [-11.33, -0.47, 22.67], [-7.78, -8.31, 21.63], [-9.32, -10.82, 21.69], [-6.84, -5.68, 22.12], [-5.61, -10.03, 22.63], [-1.58, -2.05, 20.28], [-17.82, -8.45, 20.85], [-9.58, -9.76, 31.13], [-7.83, -6.56, 31.09], [-4.64, -2.51, 31.08], [-9.57, -4.57, 31.11], [-12.11, -9.12, 31.04], [-7.04, -1.02, 31.05], [-11.78, -11.64, 29.92], [-7.37, -3.54, 29.92], [-9.57, -5.57, 28.33], [-4.53, -4.52, 28.33], [-7.94, -0.48, 28.33], [-9.58, -2.65, 28.36], [-13.62, -10.06, 28.36], [-5.53, -1.96, 28.36], [-7.35, -3.55, 26.92], [-11.81, -11.64, 26.92], [-9.55, -9.61, 25.63], [-7.95, -6.62, 25.57], [-4.52, -2.61, 25.5], [-9.57, -4.43, 25.48], [-12.17, -9.22, 25.64], [-6.86, -1.11, 25.28], [-11.6, -11.44, 23.92], [-7.33, -3.72, 24.01], [-9.6, -5.44, 22.23], [-4.3, -4.43, 22.03], [-8.0, -0.42, 22.62], [-9.62, -2.66, 22.75], [-13.5, -10.04, 22.62], [-5.61, -1.91, 22.96], [-7.47, -3.08, 21.13], [-5.29, -0.12, 20.96]], "largest_force_eV_per_A": 0.049}, "notes_on_the_results": {"warnings": ["The joined cell has rearranged, moving an atom of Si in Ti₅Si₄ by 2.0 Å and an atom of Sc in Sc₅Si₃ by 2.8 Å, and another search could end elsewhere."]}, "run_times": ["structure search with the learned potential PET-MAD and D3 (240 atoms): 911 s on 16 vCPUs (Intel Xeon).", "r²SCAN+rVV10 relaxation of a slab in our DFT code, 8 runs (96 to 240 atoms): 93 to 1,239 s each on 16 vCPUs (AMD EPYC).", "r²SCAN+rVV10 single point of a slab in our DFT code, 3 runs (240 atoms): 440 to 752 s each on 60 vCPUs (AMD EPYC, Intel Xeon).", "r²SCAN+rVV10 single point of a slab in our DFT code, 5 runs (96 to 144 atoms): 154 to 194 s each on 16 vCPUs (AMD EPYC)."]}